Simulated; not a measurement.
{"formula": "Ba2AgZn2", "space_group": "Amm2", "property": "orbital make-up of the electronic states", "method": {"name": "r²SCAN, with Löwdin's projections of the states", "program": "our DFT code", "known_error": "In our tests on 61 crystals, our DFT code and VASP agreed within 0.05 eV on a centre and 1 point on a share nine times in ten, but another choice of orbitals often changes a share by 10 to 60% of itself, and typically moves a centre by 0.1 eV, or by 0.3 for an early metal's d and 0.7 for a metal's p."}, "notes": ["Our DFT code projects the states on free atoms' orbitals, made orthogonal by Löwdin's method, and our own script averages over energy, so counts and shares are approximate.", "A shell's centre is the mean energy of the middle 80% of its filled states, over all its element's atoms, and its marks are the means around their 10% and 90% points. Its count includes its share of the bonds, so a formally empty shell has one too.", "In our tests against measurement (in arXiv:1505.05245 and arXiv:2007.11150), r²SCAN put the d states of Zn and Cd 1.6 to 3.2 eV too high.", "Energies are from the Fermi level, and states are counted down to −12 eV, or −17 for Ba 5p and Zn 3d. A shell may have gaps between its marks, so its centre is a mean and needn't be a level. Weight in a distant band can pull a mark far out, and the centre too.", "Densities of states are of both spins, and are converged to about 5%, except beside narrow peaks and in dips. Those at the Fermi level are averaged over about 0.1 eV, so beside a steep edge they take in its tail.", "The empty d shell of Ba is projected on for the shares, and not for the counts.", "The d shell of Ba is wide enough to take in part of the neighbours' states, so its weight at the Fermi level can be too high.", "These states are calculated without spin–orbit coupling, which would split Ba 5p."], "caution": "Some of these results are doubtful; see the notes after them.", "structure": {"cell": {"a": 4.324, "b": 4.478, "c": 16.026}, "sites": [["Ba", "2a", 0, 0, 0], ["Ba", "2a", 0, 0, 0.237], ["Ag", "2b", 0.5, 0, 0.413], ["Zn", "2b", 0.5, 0, 0.6175], ["Zn", "2b", 0.5, 0, 0.8256]], "relaxed_in": "r²SCAN", "starting_structure": "a calculated one from the Alexandria database"}, "values": {"filled_shells": {"Ba 5p": {"electrons_per_atom": 6.0, "centre_eV": -14.14, "lower_mark_eV": -14.4, "upper_mark_eV": -13.9}, "Ag 4d": {"electrons_per_atom": 9.9, "centre_eV": -5.12, "lower_mark_eV": -5.6, "upper_mark_eV": -4.7}, "Zn 3d": {"electrons_per_atom": 10.0, "centre_eV": -7.34, "lower_mark_eV": -7.6, "upper_mark_eV": -7.1}}, "states_at_the_fermi_level_per_eV_per_atom": 0.61, "mean_states_per_eV_per_atom_in_ranges_from_the_fermi_level": {"−1.5 to 0 eV": 0.48, "−0.3 to 0 eV": 0.65, "0 to 0.3 eV": 0.66, "0 to 1.5 eV": 0.82}, "shares_at_the_fermi_level_percent": {"Ba 5d": 58, "Ag 4d": 1, "the rest": 41}, "states_at_the_fermi_level_per_eV_per_atom_of_its_element": {"Ba 5d": 0.88, "Ag 4d": 0.027, "Zn 3d": 0.004}}, "ground_state": {"method": "r²SCAN", "program": "our DFT code", "energy_above_hull_meV_per_atom": 66, "magnetic_order": "none"}, "notes_on_the_results": {"notes": ["Within 1.5 eV of the Fermi level the density of states, per eV and atom and averaged over about 0.1 eV, is highest (1.12) at +0.95 eV. Within 1.5 eV of the Fermi level it is lowest (0.21) at −1.35 eV.", "The rest of the states lies in shells that aren't named, such as most elements' outer s, or in no orbital, as between the atoms. At the Fermi level it is so large that the named shells are a poor description. Most metals' empty p shells aren't projected on, so their neighbours' counts and shares take in part of that weight.", "The remaining notes are on the crystal's structure and ground state.", "Another structure of this formula, one from Alexandria in space group C2/m, lies 31 meV per atom below the crystal."]}, "run_times": {"this_property": ["Our DFT code, r²SCAN single point with density of states, 2 runs (5 atoms, 8×8×8 k-mesh, 15×15×15 k-mesh for the density of states): 23 to 25 s each on 16 vCPUs (AMD EPYC).", "Of these, the runs added for the analysis of the shells (methods run: r²SCAN) used 6.1 vCPU-minutes.", "Of these, the runs added for the analysis of the Fermi level (methods run: r²SCAN) used 6.7 vCPU-minutes.", "A calculation may also rest on runs that weren't added for it."]}}